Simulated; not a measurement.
{"formula": "PSeCl", "space_group": "C2/m", "property": "spin–orbit splittings at the band edges", "method": {"name": "r²SCAN with spin–orbit coupling", "program": "dft", "known_error": "In our tests on 11 semiconductors with no atom heavier than tellurium, r²SCAN's split-off energies were typically 5% under the measured ones (in Carrier and Wei, arXiv:cond-mat/0403409), while its gaps are usually too narrow, and its spin splittings have had only one test against measurement (Sakano et al., arXiv:1205.3005)."}, "notes": ["The bands, and so the gap, were made self-consistent with spin–orbit coupling, with no atom moved.", "The crystal has an inversion, which with time reversal keeps every level twofold, so no band's spins are split.", "Coordinates of k are in the reciprocal axes of the conventional cell.", "The remaining notes are on the crystal's structure and ground state.", "The gap in r²SCAN+rVV10 is typically 20 to 30% too narrow, by our tests."], "caution": "The crystal's structure or ground state is in some doubt; see the notes after the results.", "values": {"r²SCAN_gap_without_the_coupling_eV": 2.06, "r²SCAN_gap_with_the_coupling_eV": 2.05, "valence_top_at": "near k = (0.83, 0, −0.42)", "conduction_bottom_at": "zone-boundary point k = (0, 0, 0.5)", "valence_spin_splitting_meV": 0, "valence_spin_splitting_coefficient_α_eV_Å": 0, "conduction_spin_splitting_meV": 0, "conduction_spin_splitting_coefficient_α_eV_Å": 0}, "structure": {"cell": {"a": 18.337, "b": 3.333, "c": 5.221, "beta": 97.32}, "sites": [["P", "4i", 0.0893, 0, 0.0447], ["Se", "4i", 0.4043, 0, 0.2544], ["Cl", "4i", 0.1945, 0, 0.2443]], "relaxed_in": "r²SCAN+rVV10", "starting_structure": "a calculated one from the Alexandria database"}, "ground_state": {"method": "r²SCAN+rVV10", "program": "dft", "energy_above_hull_meV_per_atom": 54, "magnetic_order": "none"}, "notes_on_the_results": {"notes": ["Without the coupling, neither edge is a threefold level that lies clear of the other bands, so no split-off energy is given.", "The remaining notes are on the crystal's structure and ground state.", "The crystal's relaxation began in space group P-1 with 6 atoms in the primitive cell, and ended within 0.03 Å of the higher symmetry of space group C2/m.", "Started from a learned potential's guess instead, DFT relaxes the crystal into another form, with space group P2_1/m and 25.53 Å³ per atom, which is 17 meV per atom lower, and which the energy above the hull doesn't count."]}, "run_times": {"this_property": ["r²SCAN single point, 2 runs (6 atoms): 15 s (56 k-points) and 46 s (264 k-points) on 4 vCPUs (Intel Xeon).", "r²SCAN single point with band energies, 3 runs (6 atoms, 56 k-points): from 19 s (bands at 30 k-points) to 35 s (bands at 209 k-points) on 4 vCPUs (Intel Xeon), summing to 81 s.", "r²SCAN+SOC single point with band energies (6 atoms, 56 k-points, with a search for the band edges over many further k-points): 10 s on 16 vCPUs (Intel Xeon).", "Together these used 12 vCPU-minutes."]}}